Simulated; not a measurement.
{"formula": "TlNbH2Cl8", "space_group": "P-1", "property": "relaxed structure and formation energy", "method": {"name": "r²SCAN+rVV10", "program": "our DFT code", "known_error": "On layered crystals in our tests, it missed measured formation enthalpies by 0.08 eV per atom and volumes by 1.9% on average. Its competing phases and elements may have used any of our builds. Put on one zero, their energies agreed within 0.13 meV per atom in nine of ten, but about one magnetic run in fifty ended in another state."}, "notes": ["The values with spin–orbit coupling rest on a further run, with no atom moved. All the others leave it out. In our tests on six compounds, our DFT code and VASP differed by 0.01 eV per atom on average in the coupling's effect on the formation energy.", "The hull is built from a list of measured and predicted phases of these elements, in the same method. Most of those were relaxed by a learned potential and then loosely by DFT, which in a few left the potential's cell as it was.", "In our tests the cohesive energies of 22 transition metals missed by 0.4 eV per atom on average, and a compound carries its elements' errors in proportion.", "Without spin–orbit coupling, which lowers free atoms of Tl, Pb, Bi and Po, the cohesive energy is too high.", "A label such as Cl1 counts that element's sites, in the structure's order.", "The formation energy is relative to hcp Tl, bcc Nb, H₂ molecules and Cl₂ molecules.", "Our list of phases has no other structure of this formula, so none was compared.", "The gap of a halide in r²SCAN+rVV10 is typically 25 to 35% too narrow, by our tests."], "caution": "Some of these results are doubtful; see the notes after them.", "values": {"formation_energy_eV_per_atom": -1.218, "energy_above_hull_meV_per_atom": 14, "cohesive_energy_eV_per_atom": 3.24, "band_gap_eV": 2.34, "gap_is_direct": false, "least_direct_gap_eV": 2.44, "density_g_per_cm3": 3.39, "volume_Å3_per_atom": 23.82, "magnetic_order": "none", "formation_energy_with_spin_orbit_eV_per_atom": -1.202, "band_gap_with_spin_orbit_eV": 2.31, "least_direct_gap_with_spin_orbit_eV": 2.42, "dimensions_of_bonding": 2, "is_polar": false, "nearest_neighbours_Å": {"H–Cl": 1.3, "Nb–Cl": 2.35, "Tl–Cl": 3.27}, "neighbours": {"Tl": "12 Cl (8 at 3.27 to 3.36 and 4 at 3.88 to 3.92 Å) [2 more Cl at 4.64 Å]", "Nb": "6 Cl (4 at 2.35 and 2 at 2.39 Å) [NbCl₆ octahedron]", "H": "1 Cl at 1.30 Å, facing 1 Cl at 2.22 Å (Cl–H···Cl 175°)", "Cl1": "1 H at 1.30 Å and 2 Tl at 3.34 and 3.88 Å (Tl–Cl–Tl 128°)", "Cl2": "1 Nb at 2.35 Å and 1 Tl at 3.30 Å (Nb–Cl–Tl 98°)", "Cl3": "1 Nb at 2.35 Å and 2 Tl at 3.27 and 3.92 Å", "Cl4": "1 H at 2.22 Å (bonded to another atom), 1 Nb at 2.39 Å and 1 Tl at 3.36 Å (Nb–Cl–Tl 96°)"}, "lowest_mixture_of_other_formulas": [{"formula": "TlNbCl6", "space_group": "C2/c", "share_of_atoms": 0.667, "formation_energy_eV_per_atom": -1.532, "structure_is_from": "the Materials Project"}, {"formula": "HCl", "space_group": "Cmc2_1", "share_of_atoms": 0.333, "formation_energy_eV_per_atom": -0.632, "structure_is_from": "the Materials Project"}], "energy_above_that_mixture_meV_per_atom": 14}, "structure": {"cell": {"a": 6.306, "b": 7.154, "c": 6.487, "alpha": 89.26, "beta": 96.27, "gamma": 100.62}, "sites": [["Tl", "1a", 0, 0, 0], ["Nb", "1e", 0.5, 0.5, 0], ["H", "2i", 0.3684, 0.8153, 0.6141], ["Cl", "2i", 0.1969, 0.8917, 0.5684], ["Cl", "2i", 0.1591, 0.4235, 0.8039], ["Cl", "2i", 0.4087, 0.7812, 0.1195], ["Cl", "2i", 0.3539, 0.3293, 0.2875]], "relaxed_in": "r²SCAN+rVV10", "before_relaxation": {"source": "a calculated one from the Alexandria database", "space_group": "P-1", "cell": {"a": 6.888, "b": 7.201, "c": 7.453, "alpha": 91.76, "beta": 94.79, "gamma": 100.61}, "sites": [["Tl", "1a", 0, 0, 0], ["Nb", "1e", 0.5, 0.5, 0], ["H", "2i", 0.3394, 0.8201, 0.6674], ["Cl", "2i", 0.1735, 0.8714, 0.6103], ["Cl", "2i", 0.199, 0.3911, 0.8172], ["Cl", "2i", 0.3586, 0.7409, 0.1341], ["Cl", "2i", 0.3848, 0.2886, 0.2304]]}}, "notes_on_the_results": {"notes": ["DFT reaches this structure both by itself and after a learned potential has taken the relaxation's first steps. No distortion of lower symmetry was looked for, except any that an order of spins or orbitals brings, so the crystal may be unstable against one.", "The crystal's relaxation moved far from the starting structure.", "Through its 12 Cl, Tl shares faces with 2 Nb, edges with 4 Tl, and corners with 2 Nb. Through its 6 Cl, Nb shares faces with 2 Tl, and corners with 2 Tl.", "The strongest bonds, judged by their lengths, form layers, and the shortest contact between those is Cl–Cl at 3.20 Å.", "No moments survive from a start with parallel spins.", "The band gap is indirect, from a point near k = (0.19, 0.17, −0.39) to the zone-boundary point k = (0.5, 0, −0.5). The least direct gap lies at a point near k = (0.22, 0.1, −0.45). Here k is in the reciprocal axes of the conventional cell."]}, "run_times": {"relaxation_and_ground_state": ["The learned potential PET-MAD, first guess at the structure, which DFT may not use (12 atoms): 11 s on 4 vCPUs (Intel Xeon).", "Our DFT code, r²SCAN+rVV10 single point, 2 runs (12 atoms, 36 k-points, spin-polarised): 9 to 12 s each on 16 vCPUs (Intel Xeon).", "Our DFT code, r²SCAN+rVV10 single point (12 atoms, 24 k-points): 7 s on 4 vCPUs (Intel Xeon).", "Our DFT code, r²SCAN+rVV10 relaxation, 5 runs (12 atoms): from 3 s (3×3×3 k-mesh, 2 steps) to 36 s (144 k-points, 2 steps) on 16 vCPUs, summing to 68 s.", "Our DFT code, r²SCAN+rVV10 single point with band energies, 3 runs (12 atoms, 36 k-points): from 4 s (bands at 74 k-points) to 15 s (bands at 30 k-points) on 16 vCPUs, summing to 29 s.", "Our DFT code, r²SCAN+rVV10+SOC single point with band energies (12 atoms, 24 k-points, bands at 14 k-points): 13 s on 16 vCPUs (Intel Xeon).", "Together these used 36 vCPU-minutes."]}}